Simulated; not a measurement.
{"material": "amorphous Ti₆₀Si₂₀La₁₄Hf₆ oxide", "family": "amorphous high-κ oxides", "design": {"base": "Ti", "second": "Hf", "second_percent": 6, "third": "Si", "third_percent": 20, "fourth": "La", "fourth_percent": 14, "nitrogen": 0}, "nominal_atomic_percent": {"Hf": 2.05, "La": 4.78, "O": 65.87, "Si": 6.83, "Ti": 20.48}, "method": "One cell of this glass, which learned potentials quenched from the melt and DFT then relaxed. One cell's values scatter about the glass's. Springs kept the hot anions from pairing. So fast a quench leaves more disorder than a real glass has, and the composition may really crystallise or unmix. VASP then calculated the cells in r²SCAN+rVV10 at one k-point, without spin. A cell counts as relaxed if no force is over 0.15 eV/Å. A learned potential proposes how the ions follow a strain or a field, and directions in which it slides are pinned. That can leave one cell's modulus a fifth too high. The moduli are Voigt's averages, an upper bound. Neighbours are counted within 1.32 times the cation's usual distance to its three nearest anions, and their means are over the cations. The mean bond length averages each kind of bond's median. The formation energy is from the elements' crystals and molecules, whose runs had their own cutoff and k-meshes, with no correction. The electrons' responses are plain r²SCAN's. The spectrum is of independent electrons on a finer mesh, with the empty bands raised by HSE06's shift. Tauc's line is fitted where α is 30,000 to 200,000 per cm, and no gap is given where it ends well below the cells' lowest transitions. The index is at 633 nm, from ε∞ in a finite field, with that spectrum's dispersion.", "check_against_measurements": {"summary": "Against measurements on dense films and bulk glasses of oxides and oxynitrides, this method's mean error, and its root-mean-square error in a change, were: density 1% low and 5% (45 cases); Young's modulus 18% low and 21% (29 cases); index 1% high and 3% (34 cases); dielectric constant κ 3% low and 37% (76 cases); Tauc gap 13% low and 23% (31 cases, and 1 with no value). Over amorphous materials of all sorts, they were 1% high and 2% for 50 bond lengths, and 1% high and 13% for 53 coordination numbers. No formation energy or thermal conductivity was compared.", "properties": {"density": {"bar": "met", "least_change_taken_as_resolved": "12%"}, "Young's modulus": {"bar": "missed, with an error in a change of 21% (23% among films), against a bar of 11% and 64% for predicting no change", "least_change_taken_as_resolved": "26%"}, "refractive index": {"bar": "missed, with an error in a change of 4.1% among films, against a bar of 3.5% and 19% for predicting no change", "least_change_taken_as_resolved": "7%"}, "dielectric constant κ": {"bar": "missed, with an error in a change of 37% (45% among films), against a bar of 15% and 90% for predicting no change", "least_change_taken_as_resolved": "57%"}, "Tauc gap": {"bar": "missed, with an error in a change of 23%, against a bar of 9% and 39% for predicting no change", "least_change_taken_as_resolved": "26%"}, "mean bond length": {"bar": "missed, with an error in a change of 2.7% among films, against a bar of 2% and 22% for predicting no change", "least_change_taken_as_resolved": "4%"}, "mean coordination number": {"bar": "missed, with an error in a change of 13% (15% among films), against a bar of 10% and 69% for predicting no change", "least_change_taken_as_resolved": "17%"}}}, "atoms_in_the_cell": {"Hf": 2, "La": 4, "O": 66, "Si": 7, "Ti": 21}, "density_g_per_cm3": 4.512, "youngs_modulus_gpa": 121.613, "mean_coordination": 5.735, "mean_bond_length_angstrom": 2.025, "formation_energy_ev_per_atom": -3.347, "static_dielectric_constant": 21.176, "refractive_index": 2.191, "tauc_gap_ev": 4.283, "bulk_modulus_gpa": 95.784, "shear_modulus_gpa": 47.196, "electronic_dielectric_constant": 4.579, "hse06_gap_between_levels_at_gamma_ev": 4.372, "failures": [], "structure_from_the_learned_potential": {"cubic_cell_side_angstrom": 10.553, "positions_angstrom": {"Hf": [[2.769, 9.127, 2.314], [5.184, 6.213, 3.441]], "La": [[8.399, 6.913, 9.184], [5.219, 5.981, 7.048], [4.475, 1.359, 10.343], [10.401, 2.822, 6.667]], "O": [[0.528, 2.818, 9.323], [1.864, 3.187, 2.772], [6.37, 2.743, 4.499], [4.012, 3.114, 1.457], [5.499, 7.52, 10.465], [4.074, 9.566, 0.796], [8.87, 5.987, 4.737], [9.592, 6.663, 2.221], [4.586, 0.867, 6.022], [1.76, 6.416, 9.219], [3.212, 9.462, 6.408], [0.189, 0.676, 7.814], [3.578, 4.858, 3.659], [4.378, 5.803, 1.345], [10.22, 0.017, 10.481], [8.577, 9.202, 8.357], [9.234, 2.977, 0.724], [1.374, 4.557, 7.54], [3.278, 2.728, 8.876], [10.057, 5.217, 10.114], [6.16, 4.4, 2.44], [0.008, 1.57, 2.438], [9.918, 6.429, 7.174], [8.228, 0.677, 6.976], [1.925, 1.452, 0.548], [8.719, 3.422, 8.713], [2.454, 10.47, 8.919], [6.142, 5.316, 4.951], [6.611, 5.272, 9.048], [8.936, 9.575, 2.817], [8.443, 3.636, 5.877], [8.173, 8.194, 0.737], [6.324, 1.544, 8.617], [2.397, 7.549, 0.793], [3.949, 2.273, 4.134], [2.673, 6.646, 6.333], [1.271, 5.692, 2.291], [3.626, 8.162, 8.621], [3.705, 3.901, 6.084], [6.761, 10.107, 4.621], [0.731, 9.102, 2.201], [9.167, 3.889, 3.207], [9.226, 8.474, 5.639], [3.343, 7.474, 3.321], [8.069, 1.572, 2.677], [1.119, 8.502, 7.575], [1.948, 4.581, 0.28], [6.27, 10.022, 10.005], [1.804, 1.927, 5.395], [0.739, 7.302, 4.493], [4.053, 5.373, 9.295], [4.869, 7.669, 5.245], [6.931, 6.999, 2.911], [1.758, 9.491, 4.431], [7.45, 6.872, 6.903], [2.489, 0.635, 2.833], [10.17, 0.11, 5.164], [10.487, 7.812, 10.463], [5.971, 3.632, 7.131], [0.869, 4.522, 4.869], [6.279, 9.245, 1.986], [7.593, 5.749, 0.731], [5.965, 9.397, 7.257], [5.717, 1.183, 2.059], [4.136, 9.808, 3.994], [6.064, 3.315, 10.427]], "Si": [[8.05, 6.918, 1.783], [9.79, 3.63, 9.932], [2.562, 9.189, 7.911], [5.625, 9.027, 0.536], [1.571, 1.742, 2.105], [8.802, 6.941, 6.051], [9.263, 2.544, 2.292]], "Ti": [[7.682, 4.252, 4.479], [5.311, 9.543, 5.528], [2.93, 4.553, 1.871], [7.048, 10.372, 8.264], [6.85, 3.335, 8.696], [2.797, 7.973, 5.053], [5.319, 2.731, 2.803], [3.621, 7.038, 10.085], [9.848, 9.156, 1.034], [0.936, 0.893, 9.525], [2.443, 4.224, 9.045], [2.495, 3.629, 4.711], [10.343, 9.244, 4.143], [1.208, 6.498, 7.489], [0.803, 6.317, 0.544], [5.069, 2.631, 5.824], [2.997, 0.586, 4.805], [0.053, 5.808, 3.738], [7.18, 10.518, 2.919], [5.907, 5.067, 0.349], [9.548, 10.057, 6.945]]}}, "structure_relaxed_by_dft": {"cubic_cell_side_angstrom": 10.527, "positions_angstrom": {"Hf": [[2.767, 9.116, 2.298], [5.161, 6.237, 3.455]], "La": [[8.34, 6.892, 9.174], [5.181, 5.961, 7.043], [4.462, 1.341, 10.302], [10.372, 2.778, 6.614]], "O": [[0.545, 2.824, 9.299], [1.884, 3.182, 2.764], [6.362, 2.744, 4.488], [4.04, 3.128, 1.437], [5.51, 7.507, 10.42], [4.069, 9.543, 0.78], [8.842, 5.989, 4.726], [9.597, 6.677, 2.205], [4.58, 0.865, 6.029], [1.729, 6.402, 9.204], [3.232, 9.42, 6.379], [0.188, 0.67, 7.796], [3.589, 4.86, 3.654], [4.383, 5.801, 1.337], [10.209, 0.036, 10.45], [8.55, 9.196, 8.344], [9.196, 2.948, 0.7], [1.349, 4.539, 7.506], [3.248, 2.691, 8.818], [10.02, 5.204, 10.083], [6.161, 4.387, 2.431], [10.524, 1.583, 2.447], [9.871, 6.426, 7.174], [8.196, 0.695, 6.948], [1.933, 1.457, 0.549], [8.7, 3.396, 8.665], [2.468, 10.424, 8.899], [6.118, 5.297, 4.936], [6.58, 5.232, 9.062], [8.905, 9.57, 2.813], [8.427, 3.632, 5.843], [8.142, 8.186, 0.744], [6.246, 1.544, 8.534], [2.395, 7.523, 0.788], [3.96, 2.269, 4.128], [2.665, 6.605, 6.314], [1.278, 5.681, 2.297], [3.645, 8.104, 8.582], [3.706, 3.889, 6.087], [6.75, 10.1, 4.621], [0.726, 9.095, 2.196], [9.157, 3.917, 3.171], [9.184, 8.469, 5.628], [3.314, 7.464, 3.312], [8.006, 1.611, 2.683], [1.14, 8.472, 7.523], [1.945, 4.579, 0.289], [6.286, 10.026, 10.005], [1.82, 1.928, 5.38], [0.732, 7.285, 4.499], [4.002, 5.336, 9.25], [4.869, 7.641, 5.203], [6.935, 6.966, 2.935], [1.748, 9.466, 4.429], [7.404, 6.866, 6.897], [2.47, 0.626, 2.839], [10.135, 0.135, 5.151], [10.451, 7.807, 10.431], [5.985, 3.658, 7.098], [0.875, 4.511, 4.849], [6.245, 9.192, 2.013], [7.598, 5.721, 0.752], [5.943, 9.37, 7.25], [5.673, 1.14, 2.066], [4.138, 9.807, 3.972], [6.105, 3.249, 10.421]], "Si": [[8.041, 6.907, 1.793], [9.761, 3.616, 9.892], [2.587, 9.147, 7.884], [5.627, 9.005, 0.537], [1.563, 1.737, 2.103], [8.762, 6.935, 6.046], [9.222, 2.552, 2.276]], "Ti": [[7.661, 4.264, 4.453], [5.295, 9.492, 5.513], [2.93, 4.549, 1.861], [7.012, 10.372, 8.24], [6.834, 3.333, 8.669], [2.724, 7.935, 5.039], [5.324, 2.703, 2.8], [3.628, 6.991, 10.063], [9.826, 9.143, 1.025], [0.953, 0.893, 9.495], [2.399, 4.18, 9.011], [2.519, 3.629, 4.706], [10.305, 9.241, 4.132], [1.189, 6.47, 7.474], [0.787, 6.308, 0.55], [5.083, 2.618, 5.826], [3.0, 0.576, 4.802], [0.052, 5.78, 3.731], [7.15, 10.49, 2.915], [5.923, 4.99, 0.422], [9.508, 10.037, 6.94]]}}, "run_times": ["melt and quench on the learned potential PET-MAD-S 1.6 (with VASP's single points, to correct its pressure), 6 runs (97 to 102 atoms): 6,347 to 7,503 s each on 4 vCPUs (AMD EPYC).", "r²SCAN+rVV10 relaxation in VASP, 6 runs (97 to 102 atoms): 569 to 1,776 s each on 16 vCPUs (AMD EPYC).", "r²SCAN response to a field in VASP, 4 runs (97 to 100 atoms): 1,745 to 3,511 s each on 16 vCPUs (AMD EPYC).", "r²SCAN+rVV10 force constants in VASP, 4 runs (97 to 100 atoms): 994 to 1,050 s each on 16 vCPUs (AMD EPYC).", "r²SCAN+rVV10 elastic constants in VASP, 6 runs (97 to 102 atoms): 1,109 to 2,032 s each on 16 vCPUs (AMD EPYC, Intel Xeon).", "HSE06 levels in VASP, 4 runs (97 to 100 atoms): 241 to 366 s each on 16 vCPUs (AMD EPYC, Intel Xeon).", "r²SCAN optical spectrum in VASP, 4 runs (97 to 100 atoms): 533 to 1,263 s each on 16 vCPUs (AMD EPYC, Intel Xeon)."]}